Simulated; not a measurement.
{"formula": "LaRu4P12", "space_group": "Im-3", "property": "relaxed structure and ground state", "method": {"name": "rev-vdW-DF2", "program": "VASP 6.6.1", "in_general": "The crystal is relaxed with density functional theory in VASP, a plane-wave PAW code, using rev-vdW-DF2, a nonlocal van der Waals functional, with spin. DFT starts from a learned potential's guess (PET-MAD or PET-OMat) where that lies near the starting structure, and from the starting structure too where the guess goes far. A few collinear magnetic orders are tried wherever a moment survives, and the relaxation keeps the starting symmetry unless such an order lowers it. All this is at 0 K, for perfectly ordered crystals, without zero-point energy, spin–orbit coupling or a Hubbard U. VASP gives the energies, forces and stresses, and our own optimiser moves the atoms and the cell, with the stress corrected for the finite cutoff."}, "values": {"volume_Å3_per_atom": 15.59, "density_g_per_cm3": 5.73, "formation_energy_eV_per_atom": -0.724, "band_gap_eV": 0.0, "magnetic_order": "none"}, "structure": {"cell": {"a": 8.094}, "sites": [["La", "2a", 0, 0, 0], ["Ru", "8c", 0.25, 0.25, 0.25], ["P", "24g", 0, 0.1445, 0.3576]], "relaxed_in": "rev-vdW-DF2", "starting_structure": "a calculated one from the Materials Project", "before_relaxation": {"space_group": "Im-3", "cell": {"a": 8.08}, "sites": [["La", "2a", 0, 0, 0], ["Ru", "8c", 0.25, 0.25, 0.25], ["P", "24g", 0, 0.1437, 0.3586]]}}, "notes_on_the_results": {"notes": ["Relaxed LaRu₄P₁₂: space group Im-3, 17 atoms in the primitive cell, 15.59 Å³ per atom, 5.73 g/cm³", "Neighbours: La has 12 P at 3.12 Å and 8 Ru at 3.50 Å. Ru has 6 P at 2.36 Å and 2 La at 3.50 Å [RuP₆ octahedron, angles 82 to 98°]. P has 2 P at 2.31 and 2.34 Å, 2 Ru at 2.36 Å and 1 La at 3.12 Å.", "Formation energy: −0.724 eV per atom, from double hcp La (space group P6_3/mmc), hcp Ru (space group P6_3/mmc) and black P (space group Cmce; measured enthalpies usually start from red P or else from white P, which lies higher).", "Magnetism: no moments survive from a start with parallel spins.", "Band gap (rev-vdW-DF2): none, so it is a metal. The density of states at the Fermi level, averaged over about 0.1 eV, is 0.28 per eV per atom."]}, "run_times": {"this_calculation": ["VASP, rev-vdW-DF2 single point, 2 runs (17 atoms): 70 s (3×3×3 k-mesh, spin-polarised, light settings) and 1.8 min (6×6×6 k-mesh) on 32 vCPUs.", "The learned potential PET-OMat, finite-difference Hessian to precondition DFT's relaxation (17 atoms): 9 s on 4 vCPUs (AMD EPYC).", "VASP, rev-vdW-DF2 relaxation (17 atoms, 5×5×5 k-mesh, 4 steps): 4.8 min on 32 vCPUs (Intel Xeon).", "VASP, rev-vdW-DF2 single point with band energies (17 atoms, 6×6×6 k-mesh, bands at 35 k-points): 2.8 min on 32 vCPUs (Intel Xeon).", "Together these used 5.6 vCPU-hours."]}}